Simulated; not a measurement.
{"formula": "Zr3NiPt2Zn3", "space_group": "P-62m", "property": "Bader charges", "method": {"name": "r²SCAN, with Bader's analysis of the density", "program": "our DFT code", "known_error": "In our tests on over 100 crystals, our DFT code's and VASP's mean charges of an element differed by 0.01 e in the median, and by about 0.3 e at most, in perchlorates, where our DFT code's match a calculation with all the electrons."}, "notes": ["A Bader charge is not an oxidation state: in a salt it's usually smaller, and in an alloy it also counts how the atoms share the space.", "Our own script averages the atoms' charges, and gives any maximum of the density on a bond between two like atoms of a non-metal or metalloid to those atoms.", "Electrons between the atoms, as in an electride, count as an atom's unless the density has a maximum there.", "The values leave out spin–orbit coupling."], "values": {"mean_charges_e": {"Zr": 1.71, "Ni": -0.89, "Pt": -1.94, "Zn": -0.13}, "mean_basin_volumes_Å3": {"Zr": 13.8, "Ni": 15.8, "Pt": 24.4, "Zn": 15.0}}, "structure": {"cell": {"a": 7.057, "c": 3.502}, "sites": [["Zr", "3f", 0.3969, 0, 0], ["Ni", "1a", 0, 0, 0], ["Pt", "2d", "1/3", "2/3", 0.5], ["Zn", "3g", 0.752, 0, 0.5]], "relaxed_in": "r²SCAN", "starting_structure": "a calculated one from the Open Quantum Materials Database"}, "ground_state": {"method": "r²SCAN", "program": "our DFT code", "energy_above_hull_meV_per_atom": 9, "magnetic_order": "none"}, "run_times": {"this_property": ["Our DFT code, r²SCAN single point with Bader charges (9 atoms, 686 k-points): 36 s on 4 vCPUs (AMD EPYC)."]}}